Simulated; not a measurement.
{"formula": "Bi4NbO8Br", "space_group": "Pbcn", "property": "point defect", "of": {"defect": "O vacancy", "site": ["O", "8d", 0.094, 0.4303, 0.8141]}, "method": {"name": "HSE06 supercell at one k-point, with the atoms held where r²SCAN left them after a search in PBEsol, and corrected for its size", "program": "VASP 6.6.1, with our DFT code for the band gap and the permittivities, and pydefect 0.10.1 for the correction", "known_error": "Seven anion vacancies' levels were 0.5 eV from measured ones on average."}, "notes": ["Only the nearest neighbours are listed, so longer bonds may be left out.", "The remaining notes are on the crystal's structure and ground state.", "With spin–orbit coupling a gap in r²SCAN is usually too narrow, so it needn't be nearer the real one than the gap without."], "caution": "Some of these results are doubtful; see the notes after them.", "structure": {"cell": {"a": 5.52, "b": 5.577, "c": 29.411}, "sites": [["Bi", "8d", 0.0095, 0.4906, 0.0725], ["Bi", "8d", 0.0224, 0.0599, 0.8405], ["Nb", "4c", 0, 0.5049, 0.25], ["O", "8d", 0.094, 0.4303, 0.8141], ["O", "8d", 0.2426, 0.2538, 0.6096], ["O", "8d", 0.2481, 0.2035, 0.7357], ["O", "8d", 0.2498, 0.2444, 0.8918], ["Br", "4a", 0, 0, 0]], "relaxed_in": "r²SCAN", "starting_structure": "a calculated one from the Materials Project"}, "values": {"host_band_gap_eV": 2.79, "stable_charges": [2, 1, 0], "further_charges_may_be_stable": true, "transition_levels": [{"charges": "+2/+1", "above_valence_band_eV": 2.77, "below_conduction_band_eV": 0.02, "kind": "shallow donor"}, {"charges": "+1/0", "above_valence_band_eV": 2.79, "below_conduction_band_eV": 0.0, "kind": "shallow donor"}]}, "ground_state": {"method": "r²SCAN", "program": "our DFT code", "energy_above_hull_meV_per_atom": 0, "magnetic_order": "none"}, "notes_on_the_results": {"notes": ["By its imaginary polar vibration the perfect crystal would distort at 0 K, and these numbers are for the undistorted form.", "Charges from +2 to 0 were calculated, in a supercell of 224 atoms whose images lie 11.2 Å apart. There, at one mean-value k-point, away from Γ, VASP relaxed ten defect structures with PBEsol, and then, with r²SCAN, the best at each charge that the defect held. A relaxation stops, often at its first step in the second functional, once it is predicted to gain under 4 meV more in the first or 8 meV in the second, and that gain is counted. One that runs out of steps may have up to 50 meV left. The size correction (after Kumagai and Oba) uses a static permittivity taken as 29 to 42 by axis. In our DFT code's perturbation theory with r²SCAN a polar vibration is imaginary, at 43i cm⁻¹, so the crystal has no static permittivity of its own, and that vibration is taken as real and very soft. Of three sites it is on the one that is lowest at a charge of +2, by 0.11 and 0.44 eV in PBEsol. Its other charges were started only there, and on another site its levels may differ. Of the four sites that O has, only three were calculated.", "VASP then ran HSE06 on three of the defect's structures and on the perfect cell, with the atoms held. Those are the states that were stable in r²SCAN or might become so, and the hybrid hasn't tested any other charge. The valence-band top is the perfect cell's highest level, moved by r²SCAN's step from its k-point to the true top, and the gap of 2.8 eV is HSE06's by our DFT code. These values leave out spin–orbit coupling, which narrows the ground state's gap by 0.24 eV.", "As the Fermi level rises through the gap, the defect's charge goes from +2 to +1, then 0. (+2/+1) is shallow: no deeper state of its electron was found, and a hydrogen-like model with a calculated band mass of 0.36 free-electron masses binds it by roughly 0.016 eV. (+1/0) is shallow: no deeper state of its electron was found, and a hydrogen-like model with a calculated band mass of 0.36 free-electron masses binds it by under 0.01 eV. No negative state was found to be stable in the gap.", "Counting from the valence-band top, the study from r²SCAN's energies, in the same gap, has (+2/+1) shallow, about 0.016 eV from the conduction-band bottom by a hydrogen-like model; (+1/0) shallow, under 0.01 eV from the conduction-band bottom by a hydrogen-like model.", "At a charge of +2, one O atom nearby moves 1.0 Å, to lie between two empty sites, and then has 2 Nb at 1.95 to 2.06 Å, while one other O atom moves 0.8 Å towards the site.", "In HSE06 some of the charge is in a band at a charge of +1, so that state is left out.", "No run was made at a negative charge, since the search stops where PBEsol shows no level of the defect's own for more electrons, so such a state isn't ruled out.", "These further numbers aren't settled. A state at a charge of +1 isn't counted, since some of the charge is in a band. If it is counted, then by HSE06's own states, at +2, +1 and 0, (+2/+1) lies 0.37 eV inside the conduction band. The energy of so spread an electron depends on the cell. At its one k-point, the perfect crystal's lowest empty level lies 0.44 eV above the conduction-band bottom, and the electron gains up to 0.04 eV by exchange with itself.", "A shallow level's depth isn't the hybrid's own, since the model takes its mass and permittivity from the study in r²SCAN. In such a compound of Bi and Nb, HSE06's gap may be too wide as well as too narrow, and the levels' depths err with it.", "The remaining notes are on the crystal's structure and ground state.", "The crystal's relaxation began in space group Pna2_1 with 56 atoms in the primitive cell, and ended within 0.03 Å of the higher symmetry of space group Pbcn.", "The ground state's band edges weren't searched for again with spin–orbit coupling, so its gap with that may be too wide.", "Without spin–orbit coupling, a wide gap in r²SCAN of an oxide of Bi is typically within about 10% of the measured edge of absorption."]}, "run_times": {"this_property": ["Our DFT code, r²SCAN single point, 2 runs (56 atoms): 14 s (18 k-points) and 39 s (48 k-points) on 16 vCPUs (AMD EPYC).", "Our DFT code, HSE06 single point with band energies (56 atoms, 12 k-points, bands at 2 k-points): 5.7 min on 32 vCPUs (AMD EPYC).", "Our DFT code, r²SCAN single point with band energies (56 atoms, 30 k-points, bands at 4 k-points): 25 s on 16 vCPUs (AMD EPYC).", "Our DFT code, r²SCAN DFPT Γ-point phonons, permittivity and Born charges with their ground state (56 atoms, 25 k-points, further k-points of its own for the field's response): 8.0 min on 16 vCPUs (AMD EPYC).", "pydefect, finite-size charge corrections, 9 runs: 3 to 5 s each on 4 vCPUs (AMD EPYC), summing to 36 s.", "Its runs, timed or not, include those on the perfect crystal, and the semilocal search for the defect's structures."]}}